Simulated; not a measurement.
{"formula": "AgBiNpS4", "space_group": "Imma", "property": "relaxed structure and formation energy", "method": {"name": "r²SCAN+rVV10", "program": "dft", "known_error": "On compounds of Pa to Cm in our tests, with or without rVV10, it missed over 50 measured formation enthalpies by 0.07 to 0.08 eV per atom and 147 volumes by 2.2% on average."}, "notes": ["A learned potential took the relaxation's first steps, and DFT finished it. No distortion of lower symmetry was looked for, except any that an order of spins or orbitals brings, so the crystal may be unstable against one.", "The values with spin–orbit coupling rest on a further run, with no atom moved and the spins started along c. All the others leave it out. With Pa to Cm we haven't tested the coupling's effect on the formation energy against measurement, and it can differ much between functionals and between programs.", "The hull is built from a list of measured and predicted phases of these elements, in the same method. Most of those were relaxed by a learned potential and then loosely by DFT, which in a few left the potential's cell as it was.", "In our tests the cohesive energies of 22 transition metals missed by 0.4 eV per atom on average, and a compound carries its elements' errors in proportion.", "In our tests the cohesive energies of Th to Cm missed by up to 1 eV per atom.", "Without spin–orbit coupling, which lowers free atoms of Tl, Pb, Bi and Po, the cohesive energy is too high.", "A label such as S1 counts that element's sites, in the structure's order.", "Our list of phases has no other structure of this formula, so none was compared.", "A partly filled 5f shell has several states in r²SCAN, and a calculation can end in one that is up to 0.1 eV per atom above the lowest, with another gap and another ranking of the magnetic orders.", "The moments on neptunium are the spins alone, without the orbital moment, which opposes the spin and is usually as large or larger. The real moments on neptunium, and their order, may be quite different, or they may vanish.", "Neptunium has no stable isotope, so this crystal is radioactive.", "r²SCAN+rVV10 can choose the wrong magnetic order, or give one to a crystal that really has none."], "caution": "Some of these results are doubtful; see the notes after them.", "values": {"formation_energy_eV_per_atom": -0.964, "energy_above_hull_meV_per_atom": 20, "cohesive_energy_eV_per_atom": 4.24, "band_gap_eV": 0.69, "gap_is_direct": false, "least_direct_gap_eV": 0.76, "density_g_per_cm3": 6.29, "volume_Å3_per_atom": 25.73, "magnetic_order": "antiferromagnetic", "kind_of_order_is_decided_in_this_method": true, "net_moment_μB_per_formula_unit": 0.0, "formation_energy_with_spin_orbit_eV_per_atom": -0.908, "band_gap_with_spin_orbit_eV": 0.69, "dimensions_of_bonding": 3, "is_polar": false, "nearest_neighbours_Å": {"Ag–S": 2.57, "Np–S": 2.67, "Bi–S": 2.81}, "neighbours": {"Ag": "4 S at 2.57 Å [AgS₄ tetrahedron, angles 105 to 111°]", "Bi": "6 S at 2.81 Å [BiS₆ octahedron, angles 85 to 95°]", "Np": "6 S (2 at 2.67 and 4 at 2.72 Å) [NpS₆ octahedron, angles 84 to 96°]", "S1": "1 Ag at 2.57 Å, 1 Np at 2.67 Å and 2 Bi at 2.81 Å", "S2": "1 Ag at 2.57 Å, 2 Np at 2.72 Å and 1 Bi at 2.81 Å"}, "shortest_distances_of_other_pairs_Å": {"Bi–Bi": 3.95, "Bi–Np": 4.0}, "lowest_mixture_of_other_formulas": [{"formula": "AgBiS2", "space_group": "P3_121", "share_of_atoms": 0.571, "formation_energy_eV_per_atom": -0.332, "structure_is_from": "our own calculations"}, {"formula": "Np3S5", "space_group": "Pnma", "share_of_atoms": 0.286, "formation_energy_eV_per_atom": -2.07, "structure_is_from": "the Materials Project"}, {"formula": "NpS3", "space_group": "P2_1/m", "share_of_atoms": 0.143, "formation_energy_eV_per_atom": -1.421, "structure_is_by_analogy": true}], "energy_above_that_mixture_meV_per_atom": 20}, "structure": {"cell": {"a": 7.892, "b": 8.054, "c": 11.335}, "sites": [["Ag", "4e", 0, 0.25, 0.626], ["Bi", "4c", 0.25, 0.25, 0.25], ["Np", "4a", 0, 0, 0], ["S", "8h", 0, 0.0024, 0.2358], ["S", "8i", 0.2318, 0.25, 0.0025]], "relaxed_in": "r²SCAN+rVV10", "before_relaxation": {"source": "a calculated one from the Alexandria database", "space_group": "Imma", "cell": {"a": 8.014, "b": 8.074, "c": 11.353}, "sites": [["Ag", "4e", 0, 0.25, 0.6223], ["Bi", "4c", 0.25, 0.25, 0.25], ["Np", "4a", 0, 0, 0], ["S", "8h", 0, 0.0025, 0.2353], ["S", "8i", 0.2264, 0.25, 0.0005]]}}, "notes_on_the_results": {"notes": ["Through its 4 S, Ag shares corners with 6 Bi and 6 Np. Through its 6 S, Bi shares edges with 2 Bi and 4 Np, and corners with 6 Ag. Through its 6 S, Np shares edges with 4 Bi and 2 Np, and corners with 6 Ag.", "The formation energy is relative to fcc Ag, rhombohedral Bi, α-Np and orthorhombic S₈.", "Its gap is called direct or indirect in the zone of the magnetic cell, which is twice as large as the crystal's primitive cell and folds its bands. r²SCAN puts the filled 5f levels of neptunium too high and the empty ones too low, so the real gap may be much wider than r²SCAN's.", "Spin–orbit coupling changes the gap by at most a third, and on average narrows the direct gaps by under a third of the least one, so the bands are taken not to be inverted by it. Its band edges weren't searched for again with spin–orbit coupling, so its gap with that may be too wide."]}, "run_times": {"relaxation_and_ground_state": ["The learned potential PET-OMat, first guess at the structure, which DFT may not use (14 atoms): 10 s on 4 vCPUs (AMD EPYC).", "r²SCAN+rVV10 single point, 4 runs (14 atoms): from 50 s (45 k-points, light settings) to 2.8 min (3×3×3 k-mesh, spin-polarised) on 4 vCPUs (Intel Xeon), summing to 7.7 min.", "r²SCAN+rVV10 single point, 11 runs (spin-polarised): from 26 s (14 atoms, 45 k-points, light settings) to 11 min (28 atoms, 64 k-points) on 16 vCPUs, summing to 32 min.", "r²SCAN+rVV10 relaxation, 3 runs (spin-polarised): from 3.5 min (14 atoms, 72 k-points, 7 steps) to 13 min (28 atoms, 30 k-points, 4 steps) on 16 vCPUs (Intel Xeon), summing to 24 min.", "r²SCAN+rVV10 single point with band energies, 3 runs (28 atoms, spin-polarised): from 5.1 min (24 k-points, bands at 12 k-points) to 19 min (64 k-points, bands at 13 k-points) on 16 vCPUs (Intel Xeon), summing to 40 min.", "r²SCAN+rVV10+SOC single point with band energies (28 atoms, 24 k-points, bands at 12 k-points): 24 min on 16 vCPUs (AMD EPYC).", "Together these used 33 vCPU-hours."]}}